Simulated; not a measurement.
{"property": "how strain changes a hop's barrier", "host": "zinc-blende GaAs", "formula": "GaAs", "defect": "an interstitial Be", "symbol": "Be_i", "method": "Plane-wave PAW DFT in our DFT code, in a supercell of 256 sites with one k-point away from Γ, Gaussian smearing of 0.01 eV and no symmetry, at 0 K and without vibrations, dispersion or spin–orbit coupling. The starts are the lowest form and the highest saddle of the lowest path for long-range travel that a search with elastic bands had found in r²SCAN, without strain and with an older build. r²SCAN relaxed the atoms to 0.005 eV/Å without strain, and to 0.01 at each strain of the series. The saddle, to twice those forces, came from a minimum-mode search that tested its curvature and order once but not its ends, and was mostly followed by relaxations across that mode and our own Newton steps along it. HSE06 and PBEsol each moved the atoms again, without strain. Each method has its own lattice and elastic constants, and its cutoff's middle is 450 eV in r²SCAN, 390 eV in HSE06 and 390 eV in PBEsol. Each relaxed cell was searched for lower electronic states. A strained one starts from the unstrained structure and magnetic order, so another form may come lower under strain. Dipoles come from the stress less the perfect supercell's, averaged over the defect's own symmetry. Charged formation energies have Kumagai and Oba's correction, with r²SCAN's static permittivity and its slope in the strain. Their dipoles take the band edge's own slope, in place of the program's estimated offset. A barrier is a plain difference of energies.", "known_error": "This kind missed its check against measurements. The main methods missed five measured migration volumes, all small, by 93% of their mean size on average. Only one was in a host with a gap, germanium, where r²SCAN has the right sign but over twice the size. No saddle's anisotropy was checked. A migration volume can depend on the supercell's size, mostly in oxides and Ge. In r²SCAN a larger supercell changed 13 of 77 migration volumes by over 10% and 0.5 Å³, with a median of 19% among those. Ten of them were among the 32 in oxides, and two among the five in Ge.", "definitions": "Strain and stress are positive in tension. The conventional cell's a lies along x and its b in the plane of x and y, and tensors are listed as xx, yy, zz, yz, xz and xy. The elastic dipole is minus the formation energy's slope in the strain, with the atoms' chemical potentials fixed. The relaxation volume is that energy's slope in the pressure, where 1 Å³ is 6.24 meV/GPa. It's the crystal's change of volume at a fixed number of sites. An atom's listed neighbours are only its nearest, and may leave out bonds that are over about a tenth longer. A charged defect's values depend on where its electrons go, and have the Fermi level tied to the valence band's top unless they name the conduction band. Where a strain splits either edge, dipoles and slopes take its mean. The barrier is the saddle's energy over the lowest form's, which needn't lie beside it, and leaves out the defect's formation. The migration dipole is the saddle's less the mean over the lowest form's orientations, and a positive migration volume means that pressure raises the barrier. Under biaxial strain the crystal is a film on the named plane with a free face, and under uniaxial stress a bar along the named direction with free sides, both by linear elasticity. Slopes are for the printed orientation under each equivalent plane or direction. The series takes at each sign the one that lowers the energy most, as if the defect could turn, and does so for the form and the saddle separately, so it gives the easiest copy of this hop, which needn't be enough for long-range travel. The barrier's slopes hold only while a strain splits the lowest form's orientations by less than kT.", "notes": ["This charge needn't be the stable one at a given Fermi level.", "The series has no value for the saddle at a biaxial strain of +2%, since its run didn't finish."], "host_crystal": {"space_group": "F-43m", "a_b_c_Å": {"r²SCAN": [5.668, 5.668, 5.668], "HSE06": [5.684, 5.684, 5.684], "PBEsol": [5.659, 5.659, 5.659]}, "volume_per_atom_Å3": {"r²SCAN": 22.76, "HSE06": 22.95, "PBEsol": 22.66}, "bulk_modulus_GPa": {"r²SCAN": 72, "HSE06": 72, "PBEsol": 69}, "elastic_constants_in_r²SCAN_GPa": {"C11": 117, "C12": 50, "C44": 60}, "band_gap_eV": {"r²SCAN": 0.96, "HSE06": 1.28, "PBEsol": 0.43}, "gap_under_pressure_meV_per_GPa": {"r²SCAN": 110.7, "HSE06": 117.0, "PBEsol": 107.0}}, "lowest_form": {"charge": 2, "net_spin_μB": 0, "structure_in_r²SCAN": {"point_group_within_0.04_Å": "-43m", "in_words": "One Be lies between the sites, with 4 As at 2.41 Å.", "nearest_atoms_Å": ["Be 0.00 0.00 0.00", "As -1.39 -1.39 1.39", "As 1.39 1.39 1.39", "As 1.39 -1.39 -1.39", "As -1.39 1.39 -1.39"]}, "Bader_charges_and_volumes_in_r²SCAN": "Be +1.58 e and 3.0 Å³; the perfect host's As -0.77 e and 28.9 Å³; the perfect host's Ga +0.77 e and 16.6 Å³", "elastic_dipole_eV": {"r²SCAN": [5.1, 5.1, 5.1, 0.0, 0.0, 0.0], "HSE06": [4.9, 4.9, 4.9, 0.0, 0.0, 0.0], "PBEsol": [5.0, 5.0, 5.0, 0.0, 0.0, 0.0]}, "relaxation_volume_Å3": {"r²SCAN": 11.4, "HSE06": 10.9, "PBEsol": 11.5}, "relaxation_volume_with_the_Fermi_level_at_the_conduction_band_Å3": {"r²SCAN": 46.9, "HSE06": 48.4, "PBEsol": 45.7}}, "saddle": {"charge": 2, "net_spin_μB": 0, "structure_in_r²SCAN": {"point_group_within_0.04_Å": "m", "in_words": "One Be lies between the sites, with 1 Ga at 2.26 Å, 2 As at 2.39 Å and 1 As at 2.58 Å. The host's other largest moves are Ga by 0.41 Å.", "nearest_atoms_Å": ["Be 0.00 0.00 0.00", "Ga 1.22 -1.46 1.22", "As 2.35 0.19 -0.38", "As -0.38 0.19 2.35", "As -0.39 -2.52 -0.39"]}, "Bader_charges_and_volumes_in_r²SCAN": "Be +1.53 e and 3.6 Å³", "elastic_dipole_eV": {"r²SCAN": [5.0, 4.5, 5.0, -1.4, 1.7, -1.4], "HSE06": [4.8, 4.1, 4.8, -1.4, 1.7, -1.4], "PBEsol": [4.5, 3.9, 4.5, -1.0, 1.3, -1.0]}, "relaxation_volume_Å3": {"r²SCAN": 10.7, "HSE06": 10.1, "PBEsol": 10.0}, "relaxation_volume_with_the_Fermi_level_at_the_conduction_band_Å3": {"r²SCAN": 46.2, "HSE06": 47.6, "PBEsol": 44.3}}, "hop": {"largest_moves_between_its_ends": "Be by (0.0, 2.8, 2.8) Å", "barrier_eV": {"r²SCAN": 0.74, "HSE06": 0.75, "PBEsol": 0.63}, "migration_dipole_eV": {"r²SCAN": [-0.1, -0.7, -0.1, -1.4, 1.7, -1.4], "HSE06": [-0.1, -0.8, -0.1, -1.4, 1.7, -1.4], "PBEsol": [-0.4, -1.0, -0.4, -1.0, 1.3, -1.0]}, "migration_volume_Å3": {"r²SCAN": -0.7, "HSE06": -0.8, "PBEsol": -1.4}, "slopes_of_the_barrier": {"meV_per_%_of_biaxial_strain": {"(0 0 1), (1 0 0)": {"r²SCAN": 7, "HSE06": 8, "PBEsol": 11}, "(0 1 0)": {"r²SCAN": -3, "HSE06": -4, "PBEsol": -1}}, "meV_per_%_of_strain_under_uniaxial_stress": {"[1 1 0], [0 1 1]": {"r²SCAN": 17, "HSE06": 18, "PBEsol": 15}, "[1 -1 0], [0 1 -1]": {"r²SCAN": -11, "HSE06": -10, "PBEsol": -5}, "[1 0 -1]": {"r²SCAN": 16, "HSE06": 16, "PBEsol": 12}, "[1 0 1]": {"r²SCAN": -18, "HSE06": -20, "PBEsol": -13}}}, "classical_rates_with_an_assumed_prefactor_of_1e13_per_s": {"at_400_°C": {"log10_of_hops_per_s": {"r²SCAN": 7.5, "HSE06": 7.4, "PBEsol": 8.3}, "factor_at_1_GPa_of_pressure": {"r²SCAN": 1.1, "HSE06": 1.1, "PBEsol": 1.2}, "range_of_the_methods_in_decades": 0.9}}}, "agreement_of_the_methods": "Each of the defect's volumes and slopes has 3 methods. Of the 10 that aren't close to zero, they agree on every sign, and their range is a median 18% of the largest size. A repeat with r²SCAN in VASP gave no value of the migration volume. Its run didn't finish.", "series_in_r²SCAN": {"hydrostatic_pressure": {"volume_change_%": [-1.5, 0.0, 1.5], "pressure_GPa": [1.13, 0.0, -1.05], "lowest_form": {"mean_distance_from_Be_to_its_4_nearest_As_Å": [2.402, 2.41, 2.419]}, "saddle": {"mean_distance_from_Be_to_its_1_nearest_Ga_Å": [2.266, 2.257, 2.251]}, "barrier_eV": [0.732, 0.738, 0.742]}, "biaxial_strain_on_(0 0 1)_unless_another_is_named": {"strain_%": [-2.0, -1.0, 0.0, 1.0, 2.0], "stress_GPa": [-2.68, -1.29, 0.0, 1.2, 2.31], "volume_change_per_unit_strain": 1.15, "lowest_form": {"mean_distance_from_Be_to_its_4_nearest_As_Å": [2.398, 2.404, 2.41, 2.417, 2.423]}, "saddle": {"plane": ["(0 0 1)", "(0 0 1)", null, "(0 1 0)", null], "mean_distance_from_Be_to_its_1_nearest_Ga_Å": [2.269, 2.262, 2.257, 2.243, null]}, "barrier_eV": [0.709, 0.727, 0.738, 0.732, null]}, "uniaxial_stress_along_[1 1 0]_unless_another_is_named": {"strain_%": [-1.0, 0.0, 1.0], "stress_GPa": [-1.26, 0.0, 1.19], "volume_change_per_unit_strain": 0.56, "lowest_form": {"mean_distance_from_Be_to_its_4_nearest_As_Å": [2.407, 2.41, 2.414]}, "saddle": {"direction": ["[1 1 0]", null, "[1 0 1]"], "mean_distance_from_Be_to_its_1_nearest_Ga_Å": [2.258, 2.257, 2.246]}, "barrier_eV": [0.72, 0.738, 0.717]}}, "run_times": ["r²SCAN relaxation and search for lower states of the perfect supercell, in our DFT code (256 atoms): 281 s on 32 vCPUs (AMD EPYC).", "r²SCAN relaxation and search for lower states, in our DFT code (257 atoms): 614 s on 32 vCPUs (AMD EPYC 9755).", "r²SCAN relaxations and searches for lower states under strain of the perfect supercell, in our DFT code, 5 runs (256 atoms): 476 to 864 s each on 32 vCPUs (AMD EPYC, Intel Xeon).", "r²SCAN relaxations and searches for lower states under strain, in our DFT code (257 atoms): 4,028 s on 32 vCPUs (AMD EPYC 9755).", "r²SCAN saddle search and search for lower states, in our DFT code (257 atoms): 2,512 s on 32 vCPUs (AMD EPYC 9755).", "r²SCAN saddle searches and searches for lower states under strain, in our DFT code (257 atoms): 7,586 s on 32 vCPUs (AMD EPYC 9755).", "HSE06 relaxation and search for lower states of the perfect supercell, in our DFT code (256 atoms): 90 s on one H200.", "HSE06 relaxation and search for lower states, in our DFT code (257 atoms): 97 s on one H100.", "HSE06 saddle search and search for lower states, in our DFT code (257 atoms): 133 s on one H100.", "PBEsol relaxation and search for lower states of the perfect supercell, in our DFT code (256 atoms): 171 s on 32 vCPUs (AMD EPYC).", "PBEsol relaxation and search for lower states, in our DFT code (257 atoms): 344 s on 32 vCPUs (AMD EPYC 9755).", "PBEsol saddle search and search for lower states, in our DFT code (257 atoms): 521 s on 32 vCPUs (AMD EPYC 9755)."]}